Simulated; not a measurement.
{"title": "A matched pair for the selective deposition of Mo: MoCl₅, with EtOH as the inhibitor, on Si₃N₄ and on SiO₂", "precursor": "MoCl₅ [molybdenum pentachloride]", "inhibitor": "EtOH [ethanol]", "co-reactant": "H₂ [hydrogen]", "series": ["Selective deposition: MoCl₅ [molybdenum pentachloride], after EtOH [ethanol], on two surfaces. The first is each member in turn, and the second is amorphous SiO₂ with 4.1 OH per nm²", "Selective deposition: MoCl₅ [molybdenum pentachloride], after each inhibitor, on two surfaces. The first is amorphous Si₃N₄ with 4.3 NH₂ and 4.3 NH per nm², and the second is amorphous SiO₂ with 4.1 OH per nm²"], "method": "Plane-wave PAW DFT, on periodic slabs. Learned potentials quenched any glass and proposed the poses and paths, and r²SCAN+rVV10 refined the lowest, so it gives the structures, bond lengths and charges. The other functionals' energies are single points on those structures, with hybrids only where the slab has a gap. A lower pose or path may exist, and only a few sorts of first reaction were searched. On a layer those were up to three sorts at what is left of the surface, and one attack on the inhibitor.", "known_errors": "Such calculations failed our test of whether they predict a measured selectivity. A kinetic rule, which we fixed beforehand, turned their energies into a call of growth on one surface, on the other, or with no selectivity. It was right for 22 of 50 published cases (44%), where always saying “no selectivity” is right for 25. Of the 25 selective cases it got 6 and had 3 backwards, and it called 9 of the other 25 selective. Where all the functionals agreed it was right for 19 of 38. On 24 further cases it got 11, as does that same guess. This tests the slabs, the energies and that rule together, and says nothing of any one energy's accuracy. The simpler comparisons of rates that are given here weren't tested themselves, and neither they nor the methods' agreement should be read as a forecast of whether or where a film grows. Each surface is one small, ideal patch, which is taken to stay as it is. A rate is that of the most reactive site that was found, however scarce, so a face with few such sites can seem as reactive as one with many. Steps, grain boundaries, dirt, later reactions, the precursor's decomposition in the gas and the growth of nuclei are left out, so a ratio of first steps' rates isn't a film's selectivity. This method's transition states missed our check against measurements: r²SCAN+rVV10 put 18 of 19, mostly of small molecules on silicon and metals, lower against the gas than experiments do, and was off by 0.38 eV on average (76% of their mean size, or 3.7 decades in a rate at 250 °C), and rev-vdW-DF2 by 0.30 eV (59%). A second check judged r²SCAN+rVV10's mean errors by pass marks that we fixed beforehand. Its measurements are mostly of small molecules, and its desorptions mostly of weakly bound ones, near 200 K. The 55 free-energy barriers to desorption from metals were 22% off, mostly too high, which passes, but is no better than guessing one value for all (rev-vdW-DF2 was 30% off, mostly too low, and misses). Without Au and Ag r²SCAN+rVV10's error is 32%, which would miss. The 31 on bare oxides and graphite were 18% off, which passes (rev-vdW-DF2 was 29% off, and misses). The 20 prefactors of desorption were 1.5 decades off, mostly too high, which only just passes, but is no better than guessing one value for all. The 16 free-energy barriers to a first reaction on metals were 26% off, mostly too low, which misses (rev-vdW-DF2 was 26% off, mostly too low, and misses). The 14 free-energy barriers to a layer's decomposition on metals were 51% off, mostly too high, which misses, and is no better than guessing one value for all (rev-vdW-DF2 was 50% off, and misses). The worst was four times too high, in a perfect layer that left its fragments no free site, and 3 more layers gave no value. The 10 chances that a precursor reacts at a collision were 4.2 decades off, too high in 8, which misses, and is no better than guessing one value for all (rev-vdW-DF2 was 4.0 decades off, too high in 8, and misses). About half of those references are our estimates from the dose that saturates a face, whereas the calculation is for its best site. The 12 chances that H₂ or CH₄ reacts at a collision with a metal were 1.6 decades off, too high in 12, which passes (rev-vdW-DF2 was 1.0 decades off, too high in 10, and passes). The 43 full layers' densities were 27% off, which misses. On metals the outcome was right for 42 of 43 molecules that react on heating, and 18 of 27 that leave whole, which misses. Another 5 of its slowest cases hadn't ended. No rate was checked for a precursor of Mo, Ru or Hf, on a native oxide, or for any precursor on a layer. The Si₃N₄ slab isn't in its lowest form. The values here count from the slab as it was prepared, unless they say otherwise. The SiO₂ slab isn't in its lowest form. The values here count from the slab as it was prepared, unless they say otherwise.", "definitions": "Energies are electronic ones, in eV, with no zero-point term. A binding energy, a top and a reaction energy count from the surface and the molecule apart, and are negative where they lie lower. A reaction's top is its highest saddle, or what stands in for one, and its products may lie higher still. Its barrier is that top above the whole molecule's bound state, as it's given. No barrier was searched between that state and the gas or a path's start, so the desorption barrier is taken as the binding's size. A reaction's values are those of the site where its path was followed, and its product may lie lower at another. A table of the fastest reaction's rates takes each method's own fastest at each temperature. But on a layer each reaction's way in from the gas was followed too, and gives the top where it's the harder step. A layer's loss counts from the intact layer, with any co-reactant apart. It's that of one of the better-held molecules, so a weaker one may go sooner, and the last ones later. A method that has no value for it is given r²SCAN+rVV10's in the fates. Those and the uptakes are a freshly dosed layer's, before any co-reactant. A star marks what is bound to the surface, and ·H a molecule or ligand that has taken up a hydrogen.", "rates": {"about": "Rates are by transition-state theory, from each named method's energies on r²SCAN+rVV10's structures, with a value for each temperature. The spread is the range of the methods' logarithms. rev-vdW-DF2 and optB88-vdW are close kin, so their agreement shows little. Gases are ideal, with their translation, rigid rotation, symmetry number and spin. Calculated vibrations are r²SCAN+rVV10's harmonic ones, of the whole molecule and of the surface's light atoms that it engages. A small imaginary one counts as real, and any under 50 cm⁻¹ is raised to that. Vibrations from the clean face are r²SCAN+rVV10's harmonic ones for the same sort of state without the inhibitor, so they leave out any entropy that crowding takes. Estimated vibrations come from a rule of ours, which turns a gas's rigid motions into soft vibrations and is fitted to calculated ones, so their prefactors are only typical ones. On 919 calculated states, most of them outside that fit, it misses the free energy's thermal part by 12% on average (about 13-fold in a rate at 280 °C), and by far more with bulky ligands, so it's shifted to match a like calculated state where there is one. Every site is taken to cover 0.2 nm², to match the calculated one, to ignore its neighbours and to trap each molecule that strikes it while it's empty. Desorption follows from that by detailed balance. “At once” marks a constant over kT/h, about 10¹³ s⁻¹, where this theory fails and no spread is given. A reaction's rate is how fast an unreacted site is converted for good, if that were its only reaction. A product can fall back until its by-product leaves, or until a further step uses it up, which is assumed to take a second. Only the time that a site spends unreacted is counted, so a rate can exceed that step's. A layer's group that leaves as a molecule counts as lost only once it's in the gas. The rate includes the wait for a molecule, so it can't exceed the collisions, and methods that all reach that limit may still differ on the barrier. Tunnelling, other conformers and a weakly bound molecule's free gliding are left out, so the spread isn't the whole error. These are single steps on an ideal face, and not rates of growth.", "celsius": [250, 400, 550], "pressures_Pa": {"inhibitor": 100, "co-reactant": 100}}, "surfaces": {"Si₃N₄": {"is": "amorphous Si₃N₄ with 4.3 NH₂ and 4.3 NH per nm²", "note": "This is one patch of 1.2 nm² of one glass, whose sites differ from each other and from other patches'. Its top has tetrahedra that share an edge, which may be unusually reactive.", "slab's_band_edges_from_the_vacuum_eV": {"r²SCAN+rVV10": {"highest_filled": -4.53, "lowest_empty": -0.76}, "HSE06-D3(BJ)": {"highest_filled": -5.15, "lowest_empty": -0.75}}}, "SiO₂": {"is": "amorphous SiO₂ with 4.1 OH per nm²", "note": "This is one patch of 1.5 nm² of one glass, whose sites differ from each other and from other patches'. It has strained small rings, and hollows about 5 Å deep.", "slab's_band_edges_from_the_vacuum_eV": {"r²SCAN+rVV10": {"highest_filled": -8.15, "lowest_empty": -1.93}, "HSE06-D3(BJ)": {"highest_filled": -9.09, "lowest_empty": -1.75}}}}, "precursor_on_the_clean_surfaces": {"Si₃N₄": {"doubts": ["Some of these results are doubtful; see the notes after them."], "whole_molecule": {"held_by": "1 bond between its Mo and the face's N and 2 hydrogen bonds between its Cl and the face's H", "shortest_distances_Å": {"its Mo to the face's N": 1.88, "its Cl to the face's H": 2.08}, "its_most_stretched_bond": "Mo–Cl, by 10%", "bader_charge_of_the_bound_molecule_e": -0.68, "binding_energy_eV": {"r²SCAN+rVV10": -2.49, "rev-vdW-DF2": -2.27, "optB88-vdW": -2.47, "HSE06-D3(BJ)": -2.83, "spread": "0.56 eV (22%)"}, "vibrations": "calculated", "desorption": {"log10_prefactor_per_second_at_400_C": 18.3, "log10_rate_constant_per_second": {"r²SCAN+rVV10": [-4.3, 0.8, 3.9], "rev-vdW-DF2": [-2.2, 2.4, 5.2], "optB88-vdW": [-4.1, 0.9, 4.1], "HSE06-D3(BJ)": [-7.5, -1.8, 1.9], "spread": [5.3, 4.2, 3.3]}}}, "fastest_reaction_by_r²SCAN+rVV10_at_400_C": {"equation": "N–H* + MoCl₅ → N–MoCl₄* + HCl", "sort": "exchange of its Cl with the face's N–H", "lengths_at_its_top_Å": {"N–H, parting": 3.25, "Mo–Cl, parting": 3.53, "Mo–N, forming": 1.92}, "vibrations": "calculated", "log10_prefactor_per_second_at_400_C": 12.4, "notes_on_the_results": {"doubts": ["At its path's end the HCl has given its proton to another atom, so its desorption energy includes its forming again."]}}, "other_reactions": [{"equation": "MoCl₅ → MoCl₅*, with new covalent bonds", "r²SCAN+rVV10": {"reaction_energy_eV": -1.59}, "notes_on_the_results": {"doubts": ["At 400 °C its product mostly falls back."]}}], "notes_on_the_results": {"doubts": ["One of the face's protons moved to, or well towards, another atom under the bound molecule. The binding includes that, and no barrier to it was searched for."]}}, "SiO₂": {"cell": "1.45 nm², 101 atoms before the gas, 1×1 k-points and 540 eV", "whole_molecule": {"held_by": "1 bond between its Mo and the face's O and 1 hydrogen bond between its Cl and the face's H", "shortest_distances_Å": {"its Mo to the face's O": 2.28, "its Cl to the face's H": 2.11}, "bader_charge_of_the_bound_molecule_e": -0.04, "binding_energy_eV": {"r²SCAN+rVV10": -1.08, "rev-vdW-DF2": -0.9, "optB88-vdW": -1.18, "HSE06-D3(BJ)": -1.15, "spread": "0.28 eV (26%)"}, "vibrations": "calculated", "desorption": {"log10_prefactor_per_second_at_400_C": 17.6, "log10_rate_constant_per_second": {"r²SCAN+rVV10": [8.3, 10.4, 11.7], "rev-vdW-DF2": [11.7, 12.8], "optB88-vdW": [7.4, 9.7, 11.1], "HSE06-D3(BJ)": [7.6, 9.9, 11.3]}}}, "fastest_reaction_by_r²SCAN+rVV10_at_400_C": {"equation": "O–H* + MoCl₅ → O–MoCl₄* + HCl", "doubts": ["Some of these results are doubtful; see the notes after them."], "sort": "exchange of its Cl with the face's O–H", "lengths_at_its_top_Å": {"O–H, parting": 1.83, "H–Cl, forming": 1.31, "Mo–O, forming": 1.96}, "vibrations": "calculated", "log10_prefactor_per_second_at_400_C": 13.3, "notes_on_the_results": {"doubts": ["Another proposed path, which might be lower, came to nothing in DFT."]}}, "other_reactions": [{"equation": "MoCl₅ → MoCl₄* + Cl*", "no_result": "DFT followed it, but its top, its product or its rate was unsound, so its values are left out. As calculated it wasn't clearly faster than those that are given, though it might be."}]}}, "inhibitor_on_the_clean_surfaces": {"Si₃N₄": {"whole_molecule": {"held_by": "1 hydrogen bond between its H and the face's N and 2 hydrogen bonds between its O and the face's H", "shortest_distances_Å": {"its H to the face's N": 1.91, "its O to the face's H": 2.01}, "bader_charge_of_the_bound_molecule_e": -0.04, "binding_energy_eV": {"r²SCAN+rVV10": -0.88, "rev-vdW-DF2": -0.81, "optB88-vdW": -0.9, "HSE06-D3(BJ)": -0.88}, "vibrations": "calculated", "desorption": {"log10_prefactor_per_second_at_400_C": 16.4, "log10_rate_constant_per_second": {"r²SCAN+rVV10": [9.1, 10.8, 11.8], "rev-vdW-DF2": [9.7, 11.2, 12.2], "optB88-vdW": [8.9, 10.6, 11.6], "HSE06-D3(BJ)": [9.1, 10.8, 11.8], "ωB97M-V": [9.5, 11.0, 12.0], "spread": [0.8, 0.6, 0.6]}}}, "fastest_reaction_by_r²SCAN+rVV10_at_400_C": {"equation": "EtOH → OEt* + H*, by O–H scission, opening one of the face's Si–N bonds", "doubts": ["Some of these results are doubtful; see the notes after them."], "sort": "scission of its O–H bond", "lengths_at_its_top_Å": {"O–H, parting": 1.87, "N–Si, parting": 1.9, "H–N, forming": 1.02, "O–Si, forming": 2.41}, "bader_charge_of_the_gas's_atoms_at_its_end_e": -0.49, "vibrations": "calculated", "log10_prefactor_per_second_at_400_C": 11.8, "notes_on_the_results": {"doubts": ["Its reaction energy is that of a lower form of the product, to which no way was calculated."]}}, "other_reactions": [{"equation": "NH₂* + EtOH → OEt* + NH₃", "r²SCAN+rVV10": {"reaction_energy_with_the_by_product_in_the_gas_eV": -0.73}}]}, "SiO₂": {"cell": "1.45 nm², 101 atoms before the gas, 1×1 k-points and 540 eV", "whole_molecule": {"held_by": "1 hydrogen bond between its O and the face's H and 1 hydrogen bond between its H and the face's O", "shortest_distances_Å": {"its O to the face's H": 1.59, "its H to the face's O": 1.91}, "bader_charge_of_the_bound_molecule_e": 0.04, "binding_energy_eV": {"r²SCAN+rVV10": -1.0, "rev-vdW-DF2": -0.98, "optB88-vdW": -1.11, "HSE06-D3(BJ)": -1.01, "ωB97M-V": -0.96, "spread": "0.15 eV (15%)"}, "vibrations": "calculated", "desorption": {"log10_prefactor_per_second_at_400_C": 16.8, "log10_rate_constant_per_second": {"r²SCAN+rVV10": [8.3, 10.2, 11.4], "rev-vdW-DF2": [8.5, 10.4, 11.5], "optB88-vdW": [7.3, 9.4, 10.7], "HSE06-D3(BJ)": [8.2, 10.1, 11.3], "ωB97M-V": [8.7, 10.5, 11.6], "spread": [1.4, 1.1, 0.9]}}}, "fastest_reaction_by_r²SCAN+rVV10_at_400_C": {"equation": "OH* + EtOH → OEt* + H₂O", "doubts": ["Some of these results are doubtful; see the notes after them."], "sort": "condensation of its O–H with the face's O–H group", "lengths_at_its_top_Å": {"O–H, parting": 1.16, "Si–O, forming": 1.79, "H–O, forming": 1.18}, "reaction_energy_with_the_by_product_in_the_gas_eV": {"r²SCAN+rVV10": -0.16, "rev-vdW-DF2": -0.16, "optB88-vdW": -0.21, "HSE06-D3(BJ)": -0.16, "ωB97M-V": -0.19, "spread": "0.05 eV (31%)"}, "desorption_barrier_of_the_by_product_eV": "The products lie under 0.1 eV higher apart than where the path ended, which may be a strained state.", "vibrations": "calculated", "log10_prefactor_per_second_at_400_C": 11.5, "notes_on_the_results": {"doubts": ["A stretch of its way has no located saddle, and a higher one may lie there.", "One of its bonds parts where no saddle was located, so its saddle is that of another stage."]}}, "other_reactions": [{"equation": "EtOH → OEt* + H*, by O–H scission, opening one of the face's Si–O bonds", "notes_on_the_results": {"doubts": ["At 400 °C its product mostly falls back.", "A path with a saddle 0.37 eV lower was passed over, for its poorer product or its other stages."]}}]}}, "inhibitor_layers": {"Si₃N₄": {"form": "a layer of C₂H₅O and H from EtOH, held by O–Si bonds, in which each molecule has opened one of the face's own bonds (EtOH → C₂H₅O* + H*)", "doubts": ["Some of these results are doubtful; see the notes after them."], "molecules_in_the_cell": 2, "molecules_per_nm2": 1.7, "height_Å": 3.8, "bonds_to_the_face": {"O–Si": {"for_each_molecule": 1.0, "mean_Å": 1.65}}, "share_of_the_face_hidden_from_above": 0.34, "widest_opening_from_above_Å": 6.7, "widest_opening_with_one_missing_Å": 8.9, "face's_protons_left_in_the_cell": {"N–H": 17}, "energy_of_adding_the_first_eV": {"r²SCAN+rVV10": -1.98, "rev-vdW-DF2": -1.71, "optB88-vdW": -1.88, "HSE06-D3(BJ)": -1.9, "ωB97M-V": -1.98, "spread": "0.27 eV (14%)"}, "notes_on_the_results": {"doubts": ["By r²SCAN+rVV10 this form wouldn't be taken up in 100 s at 100 Pa and then stay for a second, between 100 and 300 °C, so the layer may not form.", "The layer that we call full hides 34% of the face, not counting the face's own groups, and has an opening 6.7 Å wide. One more molecule can be added, and only our criterion on its energy stops the layer there."]}}, "SiO₂": {"form": "a layer of C₂H₅O from EtOH, held by O–Si bonds, in place of some of the face's OH (EtOH + OH* → C₂H₅O* + H₂O)", "molecules_in_the_cell": 5, "molecules_per_nm2": 3.4, "height_Å": 2.1, "bonds_to_the_face": {"O–Si": {"for_each_molecule": 1.0, "mean_Å": 1.61}}, "hydrogen_bonds": {"the face's O–H to its O": {"for_each_molecule": 0.2, "mean_Å": 2.04}}, "share_of_the_face_hidden_from_above": 0.62, "widest_opening_from_above_Å": 4.2, "widest_opening_with_one_missing_Å": 4.8, "face's_protons_left_in_the_cell": {"O–H": 1}, "energy_of_adding_the_first_eV": {"r²SCAN+rVV10": -0.2, "rev-vdW-DF2": -0.21, "optB88-vdW": -0.29, "HSE06-D3(BJ)": -0.23, "ωB97M-V": -0.24, "spread": "0.09 eV (45%)"}, "loss_by_heat": {"equation": "C₂H₅O* + H* → EtOH", "doubts": ["Some of these results are doubtful; see the notes after them."], "reaction_energy_with_the_by_product_in_the_gas_eV": {"r²SCAN+rVV10": 2.22, "rev-vdW-DF2": 2.04, "optB88-vdW": 2.22, "HSE06-D3(BJ)": 2.13, "ωB97M-V": 2.23, "spread": "0.19 eV (9%)"}, "vibrations": "calculated", "log10_rate_per_molecule_per_second": {"r²SCAN+rVV10": [-3.4, 0.7, 3.0], "rev-vdW-DF2": [-1.8, 1.7, 3.7], "optB88-vdW": [-3.4, 0.9, 3.3], "HSE06-D3(BJ)": [-2.7, 0.9, 3.1], "ωB97M-V": [-3.6, 0.3, 2.6], "spread": [1.8, 1.4, 1.1]}, "notes_on_the_results": {"doubts": ["Another proposed path, which might be lower, came to nothing in DFT.", "The step C₂H₅O* + H* → EtOH uses up a cell's 1 remaining acidic H, so by itself it can take at most 1 of its 5 molecules, and only thins the layer."]}}, "loss_by_H₂": {"equation": "C₂H₅O* + H₂ → EtOH + H*", "doubts": ["Some of these results are doubtful; see the notes after them."], "reaction_energy_with_the_by_product_in_the_gas_eV": {"r²SCAN+rVV10": 1.33, "rev-vdW-DF2": 1.22, "optB88-vdW": 1.37, "HSE06-D3(BJ)": 1.21, "ωB97M-V": 1.31, "spread": "0.16 eV (12%)"}, "vibrations": "calculated", "log10_rate_per_molecule_per_second": {"r²SCAN+rVV10": [-17.4, -12.7, -9.7], "rev-vdW-DF2": [-16.9, -12.3, -9.4], "optB88-vdW": [-17.4, -12.7, -9.7], "HSE06-D3(BJ)": [-17.2, -12.5, -9.5], "ωB97M-V": [-18.4, -13.4, -10.3], "spread": [1.1, 0.9]}, "notes_on_the_results": {"doubts": ["One of its bonds parts where no saddle was located, so its saddle is that of another stage."]}}, "notes_on_the_results": {"doubts": ["By r²SCAN+rVV10 this form wouldn't be taken up in 100 s at 100 Pa and then stay for a second, between 100 and 300 °C, so the layer may not form."]}}}, "precursor_on_a_full_layer": {"Si₃N₄": "It wasn't calculated, since this layer isn't shown to stay at any of these temperatures, by any of the methods.", "SiO₂": {"note": "These take the layer as given, though r²SCAN+rVV10 doesn't show it to stay at 250 or 400 or 550 °C.", "cell": "1.45 nm², with 131 atoms in the slab and its layer, 1×1 k-points and a cutoff of 540 eV", "not_searched": ["The clean face's reaction MoCl₅ → MoCl₄* + Cl* wasn't searched here."], "whole_molecule": {"held_by": "no bond or hydrogen bond, going by distances", "shortest_distances_Å": {"its Cl to an inhibitor's H": 2.81}, "height_of_its_Mo_above_the_undisturbed_layer's_highest_heavy_atom_Å": 0.0, "bader_charge_of_the_bound_molecule_e": 0.0, "binding_energy_eV": {"r²SCAN+rVV10": -0.63, "rev-vdW-DF2": -0.55, "optB88-vdW": -0.85, "HSE06-D3(BJ)": -0.81, "spread": "0.30 eV (48%)"}, "vibrations": "estimated", "desorption": {"log10_prefactor_per_second_at_400_C": 16.5, "log10_rate_constant_per_second": {"r²SCAN+rVV10": [11.9, 13.0, "at once"], "rev-vdW-DF2": [12.6, "at once", "at once"], "optB88-vdW": [9.7, 11.2, 12.2], "HSE06-D3(BJ)": [10.1, 11.6, 12.4], "spread": [2.9, null, null]}}}, "fastest_reaction_by_r²SCAN+rVV10_at_400_C": {"equation": "[C₂H₅O]* + MoCl₅ → Cl* + [C₂H₅O]MoCl₄, where the inhibitor's group is in square brackets", "sort": "an attack at the O that anchors the inhibitor, with a ligand going to the face's Si", "lengths_at_its_top_Å": {"Mo–Cl, parting": 2.57, "O–Si, parting": 2.4, "Mo–O, forming": 1.91, "Cl–Si, forming": 2.2}, "reaction_energy_with_the_by_product_in_the_gas_eV": {"r²SCAN+rVV10": -0.01, "rev-vdW-DF2": 0.01, "optB88-vdW": 0.09, "HSE06-D3(BJ)": -0.03, "spread": "0.12 eV"}, "desorption_barrier_of_the_by_product_eV": {"r²SCAN+rVV10": 0.77, "rev-vdW-DF2": 0.71, "optB88-vdW": 1.03, "HSE06-D3(BJ)": 0.89, "spread": "0.32 eV (42%)"}, "vibrations": "calculated and estimated", "log10_prefactor_per_second_at_400_C": 11.1}, "other_reactions": [{"equation": "O–H* + MoCl₅ → O–MoCl₄* + HCl", "doubts": ["Some of these results are doubtful; see the notes after them."], "r²SCAN+rVV10": {"reaction_energy_with_the_by_product_in_the_gas_eV": 0.05}, "notes_on_the_results": {"doubts": ["Other bonds changed too, or an inhibitor was pushed up, and the energies include that."]}}]}}, "precursor_on_a_layer_with_one_molecule_missing": {"Si₃N₄": "It wasn't calculated, since this layer isn't shown to stay at any of these temperatures, by any of the methods.", "SiO₂": {"note": "These take the layer as given, though r²SCAN+rVV10 doesn't show it to stay at 250 or 400 or 550 °C.", "cell": "1.45 nm², with 125 atoms in the slab and its layer, 1×1 k-points and a cutoff of 540 eV", "not_searched": ["The clean face's reaction MoCl₅ → MoCl₄* + Cl* wasn't searched here."], "whole_molecule": {"held_by": "bonding of its Mo to the face's O", "shortest_distances_Å": {"its Mo to the face's O": 2.25}, "bader_charge_of_the_bound_molecule_e": -0.09, "binding_energy_eV": {"r²SCAN+rVV10": -1.08, "rev-vdW-DF2": -0.94, "optB88-vdW": -1.16, "HSE06-D3(BJ)": -1.12, "spread": "0.22 eV (20%)"}, "vibrations": "estimated", "desorption": {"log10_prefactor_per_second_at_400_C": 17.6, "log10_rate_constant_per_second": {"r²SCAN+rVV10": [7.7, 9.9, 11.3], "rev-vdW-DF2": [9.0, 11.0, 12.2], "optB88-vdW": [6.9, 9.3, 10.8], "HSE06-D3(BJ)": [7.4, 9.7, 11.1], "spread": [2.1, 1.7, 1.4]}}}, "other_reactions": [{"equation": "[C₂H₅O]* + MoCl₅ → Cl* + [C₂H₅O]MoCl₄, where the inhibitor's group is in square brackets", "r²SCAN+rVV10": {"reaction_energy_with_the_by_product_in_the_gas_eV": -0.03}}]}}, "comparison": {"about": "These are calculated steps on ideal slabs, and no forecast of whether or where a film grows, even where the methods agree. A rule that we built on such steps called 22 of 50 published cases of selective deposition rightly (44%), where always saying “no selectivity” gets 25. What follows comes from the same states as the rates above. The precursor's uptake is how often an empty site gains it for at least a second. Where the bound molecule stays that long, every collision is assumed to count, less any that a calculated saddle before that state turns back. Otherwise it's the collisions times the chance of its likeliest reaction that leaves its central atom there. It has a range where a product can fall back or carry that atom off, or where the whole molecule, if it ignored its neighbours, would fill most sites but leaves within a second, as the further step that uses that state up takes a second or no time. Where r²SCAN+rVV10 has a by-product leave within that second, its calculated exit is the further step, and gives no range. By our own criterion the inhibitor stays where a lone molecule takes the layer's form within 100 s at 100 Pa, and then can't return to the gas within a second. A form that loses an H to a metal, or an acidic one to a bare metallic nitride's N or a metal's adsorbed O (whose hop to the metal is assumed), stays instead unless it's over 0.2 eV uphill in free energy, with that H adsorbed or gone as H₂ at 0.1 Pa, and always where we lack the H's energy. The layer is then taken to be complete, unless heat removes one of its molecules, or takes one over the top of a scission on a metal (other than a β hydrogen's), within a second, which may only thin it, and the precursor then has no rate. Nor has it where a form that wouldn't last crosses such a top, or loses one of two fragments other than H, sooner than it returns to the gas. Otherwise, where no form stays the surface is taken to be clean, though a few molecules may still break there, and where only another form does, whose layer wasn't calculated, the precursor has no rate. A layer is full by our own cut-off on what a further molecule gains, and a missing molecule's site is as it was before the inhibitor came. Further bonds, cross-links and reactions of a molecule's leftover ligands are left out, and only a few sorts of loss were searched. A form that has given off a by-product is assumed not to return, though on a hydroxylated oxide it might, by taking a neighbouring OH's proton.", "the_inhibitor's_fate": {"Si₃N₄": {"r²SCAN+rVV10": ["doesn't stay by the paths that were found", "doesn't stay by the paths that were found", "doesn't stay by the paths that were found"], "rev-vdW-DF2": ["doesn't stay by the paths that were found", "doesn't stay by the paths that were found", "doesn't stay by the paths that were found"], "optB88-vdW": ["doesn't stay by the paths that were found", "doesn't stay by the paths that were found", "has no known fate (its layer's energies and a lone molecule's disagree)"], "HSE06-D3(BJ)": ["doesn't stay by the paths that were found", "doesn't stay by the paths that were found", "doesn't stay by the paths that were found"], "ωB97M-V": ["doesn't stay by the paths that were found", "doesn't stay by the paths that were found", "doesn't stay by the paths that were found"]}, "SiO₂": {"r²SCAN+rVV10": ["reacts too slowly to stay", "is thinned by heat", "is thinned by heat"], "rev-vdW-DF2": ["reacts too slowly to stay", "reacts too slowly to stay", "is thinned by heat"], "optB88-vdW": ["reacts too slowly to stay", "is thinned by heat", "is thinned by heat"], "HSE06-D3(BJ)": ["reacts too slowly to stay", "reacts too slowly to stay", "reacts too slowly to stay"], "ωB97M-V": ["reacts too slowly to stay", "reacts too slowly to stay", "reacts too slowly to stay"]}}, "log10_of_the_precursor's_uptake_on_Si₃N₄_over_that_on_SiO₂": {"without the inhibitor": {"r²SCAN+rVV10": [1.7, 1.7], "rev-vdW-DF2": ["1.5 to 2.5"], "optB88-vdW": [0.0, 0.4, 0.5], "HSE06-D3(BJ)": [0.3, 1.1]}}, "at_400_C": {"the inhibitor": "By r²SCAN+rVV10, on Si₃N₄ the inhibitor doesn't stay by the paths that were found, and on SiO₂ it is thinned by heat. On SiO₂ heat removes a better-held molecule of the layer in very roughly 10^-1 s (C₂H₅O* + H* → EtOH, +2.2 eV), but that uses up the acidic H, and so only thins it. What that leaves can differ from the calculated gap. By rev-vdW-DF2, HSE06-D3(BJ) and ωB97M-V, on SiO₂ it reacts too slowly to stay.", "without the inhibitor": "By r²SCAN+rVV10, on Si₃N₄ the precursor is taken up by reacting (N–H* + MoCl₅ → N–MoCl₄* + HCl), at about 10^4 s⁻¹. On Si₃N₄ that uptake is an empty site's, but most sites hold the whole molecule, and so react at about 10^2 s⁻¹. On SiO₂ the precursor is taken up by reacting (O–H* + MoCl₅ → O–MoCl₄* + HCl), at about 10^2 s⁻¹. On SiO₂ that reaction may have an easier way than the one that is given, so the rate may be too low. Its calculated uptake is at least tenfold faster on Si₃N₄ by r²SCAN+rVV10, rev-vdW-DF2 and HSE06-D3(BJ), but within tenfold on the two by optB88-vdW. It's over 1 s⁻¹ on both by all 4 methods."}}, "run_times": {"about": "Measured hours of all the calculations that this pair draws on, most of which other records share. A card is a GPU.", "programs": ["dft", "dft", "PET-MAD-S 1.6.0", "simple-dftd3 1.7"], "r²SCAN+rVV10": {"core_hours": 374.64}, "rev-vdW-DF2": {"core_hours": 21.5}, "optB88-vdW": {"core_hours": 22.0}, "HSE06-D3(BJ)": {"core_hours": 3.3, "card_hours": 0.39}, "ωB97M-V": {"core_hours": 4.56, "card_hours": 0.3}, "searches, and other runs": {"core_hours": 306.67, "card_hours": 0.24}}}